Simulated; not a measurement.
{"formula": "C14H20N2NaO2P", "space_group": "Cc", "property": "vacancy", "of": {"defect": "N vacancy", "site": ["N", "4a", 0.4484, 0.5297, 0.1405], "charge": 0}, "method": {"name": "r²SCAN+rVV10 supercell, relaxed in a fixed cell", "program": "dft", "known_error": "In 25 pure metals the vacancy's energy was 0.3 eV from the measured one on average and up to 1.1 eV off, and five vacancies other than O's in compounds with a gap were 0.2 to 1.1 eV too low; no alloy or metallic compound was checked, and of magnetic compounds only two oxides, whose O vacancies were 0.3 and 0.9 eV too high."}, "notes": ["It is in a supercell of 160 atoms that repeats every 8.5 Å.", "In the compound the chemical potential of N is at most its element's, and wherever it is lower, the vacancy costs less by as much.", "Only the neutral defect was calculated, though in a crystal with a gap a charged one may cost less.", "An element's sites are numbered in the order in which the structure lists them.", "The remaining notes are on the crystal's structure and ground state.", "The gap in r²SCAN+rVV10 is typically 20 to 30% too narrow, by our tests."], "values": {"formation_energy_with_its_atom_put_in_its_element_eV": 2.93, "the_same_with_no_atom_moved_eV": 4.03, "element_as": "N₂ molecules", "change_of_net_moment_muB": 1.0}, "structure": {"cell": {"a": 14.89, "b": 8.297, "c": 12.319, "beta": 95.03}, "sites": [["Na", "4a", 0.0089, 0.1687, -0.001], ["C", "4a", 0.0144, 0.3733, 0.3358], ["C", "4a", 0.0586, 0.4421, 0.5199], ["C", "4a", 0.0513, 0.297, 0.4436], ["C", "4a", 0.1833, 0.2361, 0.1635], ["C", "4a", 0.2354, 0.0766, 0.0235], ["C", "4a", 0.2291, 0.2971, 0.6991], ["C", "4a", 0.2266, 0.3535, 0.8065], ["C", "4a", 0.2668, 0.1456, 0.2086], ["C", "4a", 0.3147, 0.1156, 0.1055], ["C", "4a", 0.3012, 0.3315, 0.6395], ["C", "4a", 0.2963, 0.4447, 0.8563], ["C", "4a", 0.3724, 0.4257, 0.6873], ["C", "4a", 0.37, 0.4829, 0.7971], ["C", "4a", 0.449, -0.0045, 0.3747], ["P", "4a", 0.0098, 0.0789, 0.7311], ["O", "4a", 0.1615, 0.1743, 0.0542], ["O", "4a", 0.4923, 0.0575, 0.4754], ["N", "4a", 0.4484, 0.5297, 0.1405], ["N", "4a", 0.444, 0.4276, 0.3319], ["H", "4a", 0.0444, 0.4129, 0.6033], ["H", "4a", 0.0033, 0.2086, 0.4702], ["H", "4a", 0.0682, 0.435, 0.2973], ["H", "4a", 0.125, 0.4989, 0.5218], ["H", "4a", 0.1162, 0.2374, 0.4387], ["H", "4a", 0.1251, 0.216, 0.2098], ["H", "4a", 0.1733, 0.2251, 0.6637], ["H", "4a", 0.2164, 0.0507, 0.5282], ["H", "4a", 0.1691, 0.3236, 0.8511], ["H", "4a", 0.1964, 0.3657, 0.1586], ["H", "4a", 0.2466, 0.1061, 0.9394], ["H", "4a", 0.2484, 0.0308, 0.2443], ["H", "4a", 0.3035, 0.2867, 0.5569], ["H", "4a", 0.3066, 0.2161, 0.2699], ["H", "4a", 0.2951, 0.5142, 0.4398], ["H", "4a", 0.3489, 0.2253, 0.0816], ["H", "4a", 0.3637, 0.0177, 0.1136], ["H", "4a", 0.385, 0.062, 0.8903], ["H", "4a", 0.4356, 0.0974, 0.3198], ["H", "4a", 0.4818, 0.2131, 0.7785]], "relaxed_in": "r²SCAN+rVV10", "starting_structure": "a measured one from the Crystallography Open Database"}, "ground_state": {"method": "r²SCAN+rVV10", "program": "dft", "energy_above_hull_meV_per_atom": 213, "magnetic_order": "none"}, "notes_on_the_results": {"notes": ["Of the sites that DFT relaxed, the cheapest is N1.", "Relaxing moves the nearest atom, C, by 0.13 Å outwards. The distances that shorten by 0.4 Å or more, to under 3.6 Å, are 1 C–P from 2.43 to 1.84 Å, 1 Na–P from 3.52 to 2.97 Å, 1 H–Na from 3.83 to 3.42 Å and 1 C–P from 3.81 to 3.14 Å. One further P atom moves by 0.8 Å.", "The crystal's gap in r²SCAN+rVV10 is 3.23 eV, and the vacancy leaves 1.0 electrons in it, about 0.4 eV above the valence band, and 1.0 electrons in it, about 0.7 eV above the valence band, and 1.0 electrons in it, about 1.2 eV above the valence band, and 1.0 empty states in it, about 2.4 eV above the valence band.", "A learned potential (PET-OMat) gave DFT its first guesses, and found no other low minimum by pushing the atoms around this vacancy. From the undistorted crystal, DFT reached the same energy. Also relaxed: N2, 0.03 eV higher (its largest move is P's 0.90 Å, its shortest new contact is C–P at 1.83 Å and its highest filled level lies about 1.2 eV above the valence band).", "The remaining notes are on the crystal's structure and ground state.", "Its volume ends 8% smaller than in the measured structure from which it began. The calculation leaves out thermal and zero-point expansion."]}, "run_times": {"this_property": ["Choice of a supercell: 2 s on 16 vCPUs (AMD EPYC).", "The learned potential PET-OMat, relaxations of a supercell with a vacancy (159 atoms, 2 defect positions): 14 min on 16 vCPUs (AMD EPYC).", "r²SCAN+rVV10 relaxation in a fixed cell, 9 runs (4 k-points): from 64 s (159 atoms, 15 steps) to 4.8 min (159 atoms, spin-polarised, 11 steps) on 16 vCPUs, summing to 16 min.", "r²SCAN+rVV10 single point, 14 runs: from 9 s (80 atoms, 8 k-points) to 66 s (159 atoms, 12 k-points, spin-polarised) on 16 vCPUs, summing to 7.4 min.", "Together these used 9.8 vCPU-hours.", "Its runs, timed or not, include those on the perfect crystal, but not any shared ones behind its element's energy."]}}